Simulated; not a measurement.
{"formula": "LaRhIrGe2", "space_group": "P4/nmm", "property": "Bader charges", "method": {"name": "r²SCAN, with Bader's analysis of the density", "program": "our DFT code", "known_error": "In our tests on over 100 crystals, our DFT code's and VASP's mean charges of an element differed by 0.01 e in the median, and by about 0.3 e at most, in perchlorates, where our DFT code's match a calculation with all the electrons."}, "notes": ["Sites are numbered by element in the order of the structure's list, and are given only where an element's atoms differ by 0.05 e or more.", "A Bader charge is not an oxidation state: in a salt it's usually smaller, and in an alloy it also counts how the atoms share the space.", "Our own script averages the atoms' charges, and gives any maximum of the density on a bond between two like atoms of a non-metal or metalloid to those atoms.", "Electrons between the atoms, as in an electride, count as an atom's unless the density has a maximum there.", "The values leave out spin–orbit coupling."], "values": {"mean_charges_e": {"La": 1.63, "Rh": -0.63, "Ir": -1.32, "Ge": 0.16}, "charges_of_unlike_sites_e": {"Ge1": 0.26, "Ge2": 0.07}, "mean_basin_volumes_Å3": {"La": 20.4, "Rh": 19.5, "Ir": 22.9, "Ge": 15.4}}, "structure": {"origin_choice": 2, "cell": {"a": 4.312, "c": 10.061}, "sites": [["La", "2c", 0.25, 0.25, 0.2562], ["Rh", "2a", 0.75, 0.25, 0], ["Ir", "2c", 0.25, 0.25, 0.6274], ["Ge", "2b", 0.75, 0.25, 0.5], ["Ge", "2c", 0.25, 0.25, 0.8729]], "relaxed_in": "r²SCAN", "starting_structure": "a calculated one from the Open Quantum Materials Database"}, "ground_state": {"method": "r²SCAN", "program": "our DFT code", "energy_above_hull_meV_per_atom": 0, "magnetic_order": "none"}, "run_times": {"this_property": ["Our DFT code, r²SCAN single point with Bader charges (10 atoms, 486 k-points): 29 s on 4 vCPUs (AMD EPYC)."]}}